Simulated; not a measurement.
{"formula": "ScOBr", "space_group": "Pmmn", "property": "orbital make-up of the electronic states", "method": {"name": "r²SCAN+rVV10, with Löwdin's projections of the states", "program": "our DFT code", "known_error": "In our tests on 61 crystals, our DFT code and VASP agreed within 0.05 eV on a centre and 1 point on a share nine times in ten, but another choice of orbitals often changes a share by 10 to 60% of itself, and typically moves a centre by 0.1 eV, or by 0.3 for an early metal's d and 0.7 for a metal's p."}, "notes": ["Our DFT code projects the states on free atoms' orbitals, made orthogonal by Löwdin's method, and our own script averages over energy, so counts and shares are approximate.", "A shell's centre is the mean energy of the middle 80% of its filled states, over all its element's atoms, and its marks are the means around their 10% and 90% points. Its count includes its share of the bonds, so a formally empty shell has one too.", "What a shell has below the lowest energy that is counted, as in the 2s bands of N, O and F, is left out, so its count can be short.", "Energies are from the valence-band top, and states are counted down to −12 eV. A shell may have gaps between its marks, so its centre is a mean and needn't be a level. Weight in a distant band can pull a mark far out, and the centre too.", "The shares of the highest filled and the lowest empty state are means over any states that are degenerate with them. Those within 0.3 eV can differ, since a flatter band nearby can outweigh that state.", "The rest of the states lies in shells that aren't named, such as most elements' outer s, or in no orbital, as between the atoms. Most metals' empty p shells aren't projected on, so their neighbours' counts and shares take in part of that weight.", "The d shell of Sc is wide enough to take in part of the neighbours' states, so its weight in the filled states can be too high.", "These states are calculated without spin–orbit coupling, which would split Br 4p.", "The remaining notes are on the crystal's structure and ground state.", "The gap in r²SCAN+rVV10 is typically 20 to 30% too narrow, by our tests."], "caution": "The crystal's structure or ground state is in some doubt; see the notes after the results.", "values": {"filled_shells": {"Sc 3d": {"electrons_per_atom": 1.2, "centre_eV": -2.92, "lower_mark_eV": -4.2, "upper_mark_eV": -1.0}, "O 2p": {"electrons_per_atom": 5.0, "centre_eV": -3.11, "lower_mark_eV": -4.3, "upper_mark_eV": -1.6}, "Br 4p": {"electrons_per_atom": 5.4, "centre_eV": -1.27, "lower_mark_eV": -2.6, "upper_mark_eV": -0.4}}, "shares_within_0.3_eV_of_the_valence_band_top_percent": {"Br 4p": 91, "Sc 3d": 5, "O 2p": 3, "the rest": 1}, "shares_within_0.3_eV_of_the_conduction_band_bottom_percent": {"Sc 3d": 95, "O 2p": 3, "Br 4p": 1, "the rest": 1}, "shares_of_the_highest_filled_state_percent": {"Br 4p": 94, "Sc 3d": 3, "O 2p": 2}, "shares_of_the_lowest_empty_state_percent": {"Sc 3d": 100}}, "structure": {"origin_choice": 2, "cell": {"a": 3.547, "b": 3.936, "c": 8.656}, "sites": [["Sc", "2a", 0.25, 0.25, 0.1066], ["O", "2b", 0.25, 0.75, 0.0319], ["Br", "2b", 0.25, 0.75, 0.6654]], "relaxed_in": "r²SCAN+rVV10", "starting_structure": "a measured one from the Crystallography Open Database"}, "ground_state": {"method": "r²SCAN+rVV10", "program": "our DFT code", "energy_above_hull_meV_per_atom": 0, "magnetic_order": "none"}, "notes_on_the_results": {"notes": ["The remaining notes are on the crystal's structure and ground state.", "Learned potentials relaxed some other structures of this formula and put them higher, and DFT didn't calculate them, so one may still be lower."]}, "run_times": {"this_property": ["Our DFT code, r²SCAN+rVV10 single point with density of states (6 atoms, 147 k-points, 1,568-point k-mesh for the density of states): 11 s on 16 vCPUs (AMD EPYC)."]}}